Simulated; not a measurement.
{"formula": "Pd14CuGe", "space_group": "Amm2", "property": "relaxed structure and formation energy", "method": {"name": "r²SCAN", "program": "dft", "known_error": "On alloys and other crystals with few anions or none in our tests, it missed measured formation enthalpies by 0.05 eV per atom and volumes by 1.5% on average. Its competing phases and elements may have used any of our builds. Put on one zero, their energies agreed within 0.13 meV per atom in nine of ten, but about one magnetic run in fifty ended in another state."}, "notes": ["A learned potential took the relaxation's first steps, and DFT finished it. No distortion of lower symmetry was looked for, except any that an order of spins or orbitals brings, so the crystal may be unstable against one.", "The hull is built from a list of measured and predicted phases of these elements, in the same method. Most of those were relaxed by a learned potential and then loosely by DFT, which in a few left the potential's cell as it was.", "In our tests the cohesive energies of 22 transition metals missed by 0.4 eV per atom on average, and a compound carries its elements' errors in proportion.", "The states at the Fermi level are averaged over about 0.1 eV.", "A label such as Pd1 counts that element's sites, in the structure's order.", "The formation energy is relative to fcc Pd (ferromagnetic in r²SCAN, unlike the real metal; the moments lower that metal by about 10 meV per Pd atom), fcc Cu and diamond Ge.", "Our list of phases has no other structure of this formula, so none was compared."], "caution": "Some of these results are doubtful; see the notes after them.", "values": {"formation_energy_eV_per_atom": -0.091, "energy_above_hull_meV_per_atom": 41, "cohesive_energy_eV_per_atom": 4.16, "band_gap_eV": 0.0, "states_at_fermi_level_per_eV_per_atom": 1.15, "unenhanced_sommerfeld_coefficient_mJ_per_K2_per_mol_of_atoms": 2.72, "density_g_per_cm3": 11.45, "volume_Å3_per_atom": 14.73, "magnetic_order": "ferromagnetic", "kind_of_order_is_decided_in_this_method": false, "net_moment_μB_per_formula_unit": 2.66, "dimensions_of_bonding": 3, "is_polar": true, "nearest_neighbours_Å": {"Pd–Ge": 2.59, "Pd–Cu": 2.6, "Pd–Pd": 2.7}, "neighbours": {"Pd1 and Pd2": "12 Pd at 2.70 to 2.86 Å [anticuboctahedron]", "Pd3": "11 Pd at 2.71 to 2.80 Å and 1 Ge at 2.85 Å [cuboctahedron]", "Pd4": "11 Pd at 2.71 to 2.80 Å and 1 Cu at 2.83 Å [cuboctahedron]", "Pd5": "12 Pd at 2.70 to 2.88 Å [anticuboctahedron]", "Pd6": "2 Ge at 2.63 and 2.84 Å, 2 Cu at 2.66 and 2.80 Å and 8 Pd at 2.71 to 2.82 Å [anticuboctahedron]", "Pd7": "1 Ge at 2.59 Å, 1 Cu at 2.60 Å and 10 Pd at 2.72 to 2.88 Å [cuboctahedron]", "Cu": "10 Pd at 2.60 to 2.83 Å and 2 Ge at 2.80 Å [anticuboctahedron]", "Ge": "10 Pd at 2.59 to 2.85 Å and 2 Cu at 2.80 Å [anticuboctahedron]"}, "lowest_mixture_of_other_formulas": [{"formula": "Pd", "share_of_atoms": 0.5}, {"formula": "Pd5Ge", "space_group": "C2/m", "share_of_atoms": 0.375, "formation_energy_eV_per_atom": -0.31, "structure_is_from": "the Materials Project"}, {"formula": "PdCu", "space_group": "Pm-3m", "share_of_atoms": 0.125, "formation_energy_eV_per_atom": -0.124, "structure_is_from": "the Materials Project"}], "energy_above_that_mixture_meV_per_atom": 41}, "structure": {"cell": {"a": 8.967, "b": 5.597, "c": 9.394}, "sites": [["Pd", "2a", 0, 0, 0], ["Pd", "2a", 0, 0, 0.4978], ["Pd", "4c", 0.2468, 0, 0.6728], ["Pd", "4c", 0.249, 0, 0.1766], ["Pd", "4d", 0, 0.2499, 0.7517], ["Pd", "4e", 0.5, 0.2485, 0.6186], ["Pd", "8f", 0.2658, 0.2466, 0.923], ["Cu", "2b", 0.5, 0, 0.3595], ["Ge", "2b", 0.5, 0, 0.8562]], "relaxed_in": "r²SCAN", "before_relaxation": {"source": "a calculated one from the Alexandria database", "space_group": "Amm2", "cell": {"a": 9.082, "b": 5.656, "c": 9.491}, "sites": [["Pd", "2a", 0, 0, 0], ["Pd", "2a", 0, 0, 0.4978], ["Pd", "4c", 0.2472, 0, 0.6737], ["Pd", "4c", 0.2494, 0, 0.1773], ["Pd", "4d", 0, 0.2498, 0.7512], ["Pd", "4e", 0.5, 0.2484, 0.6183], ["Pd", "8f", 0.2645, 0.2469, 0.924], ["Cu", "2b", 0.5, 0, 0.3601], ["Ge", "2b", 0.5, 0, 0.8589]]}}, "notes_on_the_results": {"notes": ["The magnetic order is undecided, since the lowest states are too close to rank with confidence. DFT often gives a metal weak moments that the real one lacks, so this one's may not be real."]}, "run_times": {"relaxation_and_ground_state": ["The learned potential PET-MAD, first guess at the structure, which DFT may not use (16 atoms): 13 s on 4 vCPUs (AMD EPYC).", "r²SCAN single point, 2 runs (16 atoms): 37 s (144 k-points, light settings) and 48 s (48 k-points, spin-polarised) on 4 vCPUs (Intel Xeon).", "r²SCAN single point, 46 runs (spin-polarised): from 18 s (16 atoms, 144 k-points, light settings) to 4.7 min (32 atoms, 480 k-points) on 16 vCPUs, summing to 39 min.", "r²SCAN relaxation, 3 runs (spin-polarised): from 46 s (16 atoms, 180 k-points, 4 steps) to 18 min (32 atoms, 480 k-points, 7 steps) on 16 vCPUs (Intel Xeon), summing to 33 min.", "r²SCAN single point, 8 runs (spin-polarised, light settings): from 83 s to 3.4 min (both of those: 16 atoms, 144 k-points) on 16 vCPUs (Intel Xeon), summing to 17 min.", "r²SCAN single point with band energies (16 atoms, 960 k-points, bands at 188 k-points, spin-polarised): 2.1 min on 16 vCPUs (Intel Xeon).", "Together these used 25 vCPU-hours."]}}